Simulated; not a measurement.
{"formula": "La2CuS4", "space_group": "P2_1/m", "property": "Bader charges", "method": {"name": "r²SCAN, with Bader's analysis of the density", "program": "our DFT code", "known_error": "In our tests on over 100 crystals, our DFT code's and VASP's mean charges of an element differed by 0.01 e in the median, and by about 0.3 e at most, in perchlorates, where our DFT code's match a calculation with all the electrons."}, "notes": ["Sites are numbered by element in the order of the structure's list, and are given only where an element's atoms differ by 0.05 e or more.", "A Bader charge is not an oxidation state: in a salt it's usually smaller, and in an alloy it also counts how the atoms share the space.", "Our own script averages the atoms' charges, and gives any maximum of the density on a bond between two like atoms of a non-metal or metalloid to those atoms.", "Electrons between the atoms, as in an electride, count as an atom's unless the density has a maximum there."], "caution": "The crystal's structure or ground state is in some doubt; see the notes after the results.", "values": {"mean_charges_e": {"La": 1.92, "Cu": 0.48, "S": -1.08}, "charges_of_unlike_sites_e": {"S1": -1.2, "S2": -1.2, "S3": -0.96}, "mean_basin_volumes_Å3": {"La": 20.4, "Cu": 12.2, "S": 25.3}}, "structure": {"cell": {"a": 6.815, "b": 5.774, "c": 8.221, "beta": 107.47}, "sites": [["La", "2e", 0.2253, 0.25, 0.4301], ["La", "2e", 0.2456, 0.25, 0.9374], ["Cu", "2e", 0.7447, 0.25, 0.8097], ["S", "2e", 0.9191, 0.25, 0.095], ["S", "2e", 0.929, 0.25, 0.617], ["S", "4f", 0.4898, 0.5119, 0.7408]], "relaxed_in": "r²SCAN", "starting_structure": "a calculated one from the Alexandria database"}, "ground_state": {"method": "r²SCAN", "program": "our DFT code", "energy_above_hull_meV_per_atom": 19, "magnetic_order": "none"}, "notes_on_the_results": {"notes": ["The remaining notes are on the crystal's structure and ground state.", "Another structure of this formula, a measured one (COD 1535215) in space group P2_1/c, lies 18 meV per atom below the crystal."]}, "run_times": {"this_property": ["Our DFT code, r²SCAN single point with Bader charges (14 atoms, 280 k-points): 23 s on 16 vCPUs (AMD EPYC)."]}}